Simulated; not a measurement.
{"material": "amorphous SiO₂/largely crystalline HfO₂ with an oxide layer of Mg", "family": "dipole layers between amorphous silica and largely crystalline hafnia", "design": {"dopant": "Mg", "codopant": null, "share": 50}, "added_cations_1e14_per_cm2": {"Mg": 7.26}, "method": "Learned potentials made this structure. NEP89 quenched the two films, and PET-MAD relaxed them, and then, with every mass set to 25 u, melted the middle of the stack at 5000 K, held it at 3200 K for 4.5 ps, cooled it to 1400 K in 9 ps and then to 100 K, and relaxed it. r²SCAN at 500 eV (PAW, Γ point, dipole correction) then relaxed it for up to 12 steps, towards 0.12 eV/Å. Atoms tagged 0 stayed where the potentials put them, and those tagged 2 moved as one body. A threshold shift is the vacuum step of a blank, which is the same stack with a layer of HfO₂, less this stack's.", "check_against_measurements": "This method missed its check: for six elements, differences between mean shifts were 0.32 V off, where 0.25 was allowed and predicting no change gives 0.44. That supports a large change's direction, and not its size. The other quantities are unchecked.", "limits": "There is no silicon channel, gate metal or fixed charge, and the layer was put at the interface by hand. The potentials have no explicit long-range electrostatics. PET-MAD's energies favour large dipoles more than r²SCAN's do, so it probably exaggerates differences between layers. The slab's free faces can set its gap.", "note": "This is one small glass. Its step scatters by about 0.8 V from glass to glass, so only the mean of many is a prediction. A state's shares are as the DFT code divides it among the atoms, and another division would give other shares.", "caution": "Some of these results are doubtful; see the notes after them.", "zero_of_the_shifts": "The blank only adds HfO₂ to HfO₂, which should shift nothing, yet its vacuum step lies 0.26 ± 0.05 V from that of the stack with no layer, for an unknown cause. So the zero of these shifts is unsure by about that much, and those from the blank were mostly more negative than the measured ones.", "threshold_shift_of_all_cells_V": {"mean": -0.404, "standard_error": 0.085, "cells": 128, "mean_from_the_stack_with_no_layer": -0.139}, "r2SCAN": {"vacuum_step_hafnia_less_silica_eV": -0.631, "slab_gap_eV": 3.753, "highest_filled_state_shares": {"O": 0.95, "Si": 0.01, "Hf": 0.02, "Mg": 0.02}, "lowest_empty_state_shares": {"O": 0.6, "Si": 0.1, "Hf": 0.03, "Mg": 0.27}, "threshold_shift_V": -1.227, "largest_force_left_eV_per_angstrom": 0.752, "dopants": {"Mg": {"effective_coordination_number": 4.03, "oxygen_bond_angstrom": 2.003, "share_of_its_oxygens_on_Si": 0.56, "share_of_its_oxygens_on_Hf": 0.72}}, "Si_O_Si_bridges": 38, "oxygens_on_one_Si": 20, "O_O_bonds": 0}, "structure_from_the_learned_potentials": {"cell_angstrom": [10.5, 10.5, 28.0], "elements": "O O Si O Si O O O O O Si Si O O O O O O O Si O O Si O O O O O Si O O O O Si O Si O Si O O Si O O O Si O O O Si O Si Si Si Si Si O O O O O O O O O Si Si Si Si O Si O Si Hf O O O Hf Hf O O O O O O Hf Hf O O O O O O O O O O O O O O O Hf Hf O O Hf Hf O O Hf Hf O O O Hf O O Hf Hf Hf O Hf O O O O O Hf O O Hf Hf O Hf O O O O Hf Hf O O Hf Hf O Mg Mg O Mg Mg O Mg O Mg O Mg O Mg O O", "tags": "0001001101111000001110110011010100000101011001001011111111001111100000001122122121212221211112212222221121111222212211221121211222112111121211121111111111111111", "positions_angstrom": [[3.497, 2.172, 6.205], [4.709, 10.22, 8.532], [0.591, 2.062, 8.567], [7.429, 2.571, 9.112], [2.102, 1.363, 6.215], [1.678, 7.81, 5.107], [0.846, 2.07, 10.153], [3.48, 8.212, 13.756], [9.574, 1.588, 8.223], [8.439, 0.573, 10.512], [6.974, 3.985, 9.695], [8.61, 5.815, 11.509], [5.112, 10.328, 14.962], [1.025, 2.388, 5.55], [9.637, 4.157, 6.298], [4.038, 8.484, 5.759], [7.383, 0.137, 8.174], [5.687, 0.768, 6.365], [5.19, 8.075, 10.363], [2.983, 3.893, 15.853], [5.694, 3.963, 10.68], [10.448, 8.305, 8.84], [4.636, 0.979, 9.542], [8.209, 4.47, 10.654], [1.365, 6.654, 7.488], [8.922, 6.267, 7.919], [7.817, 8.178, 9.398], [2.401, 7.886, 9.749], [2.509, 8.99, 5.865], [1.498, 0.916, 12.441], [2.26, 10.498, 5.34], [3.262, 1.235, 10.325], [4.19, 7.248, 8.136], [8.236, 1.189, 9.042], [9.948, 6.637, 5.572], [6.011, 10.142, 7.506], [7.526, 5.428, 5.878], [3.91, 7.261, 9.728], [5.747, 3.474, 6.28], [7.207, 1.238, 12.75], [4.978, 2.168, 6.82], [9.608, 6.606, 10.505], [2.658, 3.283, 11.701], [4.911, 2.234, 8.463], [9.001, 5.64, 6.427], [6.989, 9.26, 11.739], [5.216, 6.1, 6.24], [1.629, 1.094, 7.764], [2.029, 1.843, 11.258], [0.963, 3.523, 7.927], [6.601, 10.392, 15.606], [9.196, 7.326, 9.12], [8.008, 6.371, 17.686], [7.119, 0.372, 11.46], [6.788, 8.084, 10.647], [3.92, 5.864, 10.531], [3.308, 2.526, 16.648], [1.619, 3.974, 15.019], [6.573, 4.87, 8.333], [2.074, 9.091, 7.418], [0.608, 9.263, 13.973], [5.8, 0.822, 10.619], [9.019, 5.818, 13.02], [7.396, 9.168, 14.899], [0.81, 0.377, 13.872], [6.244, 4.941, 6.726], [4.938, 7.596, 6.768], [1.471, 7.997, 8.413], [6.199, 8.6, 7.04], [1.042, 6.544, 5.889], [1.518, 5.007, 5.605], [0.704, 3.779, 6.325], [9.936, 9.16, 18.765], [1.07, 2.529, 18.363], [6.304, 6.45, 21.078], [9.804, 3.928, 20.888], [6.278, 3.628, 18.761], [8.053, 5.335, 21.37], [8.049, 9.214, 22.823], [8.061, 10.078, 19.231], [6.303, 3.926, 20.886], [4.089, 4.412, 14.758], [2.803, 6.45, 21.079], [1.002, 5.071, 19.234], [4.552, 5.336, 21.37], [1.052, 0.088, 21.355], [8.056, 6.775, 22.89], [6.455, 10.193, 17.21], [9.802, 1.207, 21.07], [1.68, 0.952, 15.09], [8.097, 2.635, 18.419], [7.854, 5.864, 16.145], [4.513, 5.034, 19.287], [4.55, 9.215, 22.827], [4.553, 6.775, 22.893], [9.794, 10.278, 17.032], [6.3, 9.178, 20.874], [4.551, 3.961, 22.839], [9.803, 6.453, 21.068], [4.551, 1.52, 22.884], [9.803, 9.181, 20.872], [6.304, 7.925, 22.46], [6.159, 5.173, 15.147], [4.496, 7.844, 19.045], [2.803, 9.176, 20.873], [10.401, 5.227, 14.527], [9.967, 3.751, 18.624], [1.005, 7.889, 18.916], [6.69, 7.248, 18.107], [1.052, 5.336, 21.368], [9.803, 7.923, 22.455], [1.054, 3.962, 22.84], [1.052, 1.519, 22.886], [9.723, 0.745, 14.057], [2.803, 7.924, 22.461], [2.802, 1.202, 21.068], [7.131, 6.632, 11.301], [2.782, 9.028, 18.713], [9.803, 2.669, 22.468], [6.302, 2.668, 22.466], [9.762, 3.439, 14.014], [5.242, 8.172, 14.318], [8.051, 3.961, 22.842], [5.713, 4.604, 17.1], [2.801, 3.926, 20.885], [1.012, 10.377, 19.232], [5.171, 7.056, 15.914], [4.551, 0.086, 21.354], [1.048, 6.774, 22.89], [6.302, 1.203, 21.072], [8.264, 2.251, 14.082], [2.956, 3.416, 18.747], [8.052, 1.519, 22.888], [4.501, 6.381, 17.706], [2.73, 10.199, 17.195], [8.072, 5.199, 18.926], [2.84, 4.887, 17.212], [1.051, 9.214, 22.826], [0.957, 6.41, 17.513], [8.052, 0.089, 21.355], [4.535, 10.283, 19.304], [9.333, 7.321, 17.879], [6.096, 9.119, 18.855], [2.802, 2.668, 22.464], [7.499, 1.262, 15.697], [1.128, 0.837, 17.162], [9.405, 9.487, 15.079], [5.766, 6.386, 13.512], [5.514, 5.605, 11.798], [1.664, 7.663, 14.07], [2.781, 7.368, 17.326], [2.52, 4.432, 13.313], [1.297, 5.886, 13.279], [3.5, 0.695, 15.768], [10.224, 4.741, 16.962], [3.816, 3.948, 10.252], [0.522, 6.923, 15.621], [8.121, 0.847, 17.623], [6.913, 3.715, 14.178], [4.696, 2.498, 18.92]]}, "structure_after_r2SCAN": {"cell_angstrom": [10.5, 10.5, 28.0], "elements": "O O Si O Si O O O O O Si Si O O O O O O O Si O O Si O O O O O Si O O O O Si O Si O Si O O Si O O O Si O O O Si O Si Si Si Si Si O O O O O O O O O Si Si Si Si O Si O Si Hf O O O Hf Hf O O O O O O Hf Hf O O O O O O O O O O O O O O O Hf Hf O O Hf Hf O O Hf Hf O O O Hf O O Hf Hf Hf O Hf O O O O O Hf O O Hf Hf O Hf O O O O Hf Hf O O Hf Hf O Mg Mg O Mg Mg O Mg O Mg O Mg O Mg O O", "tags": "0001001101111000001110110011010100000101011001001011111111001111100000001122122121212221211112212222221121111222212211221121211222112111121211121111111111111111", "positions_angstrom": [[3.497, 2.172, 6.205], [4.709, 10.22, 8.532], [0.591, 2.062, 8.567], [7.44, 2.575, 9.043], [2.102, 1.363, 6.215], [1.678, 7.81, 5.107], [0.825, 2.114, 10.142], [3.284, 8.472, 13.59], [9.574, 1.588, 8.223], [8.414, 0.615, 10.535], [6.977, 3.962, 9.666], [8.586, 5.815, 11.442], [4.864, 10.64, 14.766], [1.025, 2.388, 5.55], [9.637, 4.157, 6.298], [4.038, 8.484, 5.759], [7.383, 0.137, 8.174], [5.687, 0.768, 6.365], [5.176, 8.128, 10.336], [2.879, 4.207, 15.606], [5.702, 3.867, 10.635], [10.448, 8.305, 8.84], [4.616, 0.986, 9.532], [8.213, 4.417, 10.656], [1.365, 6.654, 7.488], [8.922, 6.267, 7.919], [7.817, 8.181, 9.424], [2.406, 7.867, 9.742], [2.509, 8.99, 5.865], [1.471, 1.092, 12.422], [2.26, 10.498, 5.34], [3.262, 1.314, 10.33], [4.19, 7.248, 8.136], [8.236, 1.189, 9.042], [9.948, 6.637, 5.572], [6.011, 10.142, 7.506], [7.526, 5.428, 5.878], [3.927, 7.249, 9.748], [5.747, 3.474, 6.28], [7.012, 1.274, 12.718], [4.978, 2.168, 6.82], [9.617, 6.571, 10.466], [2.62, 3.438, 11.605], [4.911, 2.234, 8.463], [9.001, 5.64, 6.427], [6.976, 9.245, 11.74], [5.216, 6.1, 6.24], [1.629, 1.094, 7.764], [2.028, 1.973, 11.226], [0.963, 3.523, 7.927], [6.338, 10.725, 15.421], [9.189, 7.336, 9.112], [7.868, 6.656, 17.515], [7.08, 0.364, 11.454], [6.754, 8.047, 10.655], [3.968, 5.868, 10.564], [3.218, 2.842, 16.395], [1.538, 4.241, 14.728], [6.573, 4.87, 8.333], [2.074, 9.091, 7.418], [0.352, 9.567, 13.879], [5.784, 0.774, 10.576], [8.913, 5.876, 12.964], [7.169, 9.517, 14.736], [0.575, 0.68, 13.761], [6.244, 4.941, 6.726], [4.938, 7.596, 6.768], [1.471, 7.997, 8.413], [6.199, 8.6, 7.04], [1.042, 6.544, 5.889], [1.518, 5.007, 5.605], [0.704, 3.779, 6.325], [9.764, 9.434, 18.574], [0.932, 2.809, 18.17], [6.145, 6.7, 20.878], [9.645, 4.178, 20.688], [6.129, 3.9, 18.564], [7.895, 5.585, 21.17], [7.891, 9.464, 22.623], [7.891, 10.35, 19.036], [6.145, 4.176, 20.686], [3.99, 4.785, 14.546], [2.645, 6.7, 20.879], [0.878, 5.333, 19.048], [4.394, 5.586, 21.17], [0.893, 0.338, 21.155], [7.898, 7.025, 22.69], [6.258, 10.5, 17.021], [9.644, 1.457, 20.87], [1.385, 1.254, 15.016], [7.956, 2.918, 18.237], [7.744, 6.152, 15.966], [4.352, 5.295, 19.072], [4.392, 9.465, 22.627], [4.395, 7.025, 22.693], [9.567, 10.565, 16.842], [6.142, 9.428, 20.674], [4.393, 4.211, 22.639], [9.645, 6.703, 20.868], [4.393, 1.77, 22.684], [9.645, 9.431, 20.672], [6.146, 8.175, 22.26], [6.058, 5.54, 14.974], [4.355, 8.116, 18.862], [2.645, 9.426, 20.673], [10.305, 5.47, 14.489], [9.835, 4.014, 18.435], [0.862, 8.18, 18.738], [6.541, 7.526, 17.906], [0.894, 5.586, 21.168], [9.645, 8.173, 22.255], [0.895, 4.212, 22.64], [0.894, 1.769, 22.686], [9.491, 1.103, 13.775], [2.645, 8.174, 22.26], [2.644, 1.452, 20.868], [7.093, 6.557, 11.213], [2.638, 9.311, 18.518], [9.645, 2.919, 22.268], [6.144, 2.918, 22.266], [9.385, 3.703, 14.454], [5.056, 8.464, 14.107], [7.893, 4.211, 22.642], [5.596, 4.883, 16.889], [2.643, 4.176, 20.684], [0.829, 10.655, 19.025], [5.047, 7.318, 15.711], [4.393, 0.336, 21.154], [0.89, 7.024, 22.69], [6.144, 1.453, 20.872], [7.951, 2.572, 13.914], [2.82, 3.697, 18.527], [7.894, 1.769, 22.688], [4.369, 6.666, 17.52], [2.553, 10.494, 17.015], [7.921, 5.476, 18.726], [2.689, 5.176, 16.979], [0.893, 9.464, 22.626], [0.85, 6.697, 17.371], [7.894, 0.339, 21.154], [4.38, 10.554, 19.1], [9.185, 7.6, 17.715], [5.942, 9.397, 18.663], [2.644, 2.918, 22.264], [7.173, 1.651, 15.513], [0.912, 1.092, 17.021], [9.149, 9.836, 14.903], [5.699, 6.744, 13.334], [5.776, 5.231, 12.091], [1.449, 7.971, 13.898], [2.659, 7.66, 17.143], [2.426, 4.85, 13.029], [1.096, 6.19, 13.111], [3.256, 1.009, 15.575], [10.129, 5.038, 16.806], [3.862, 4.004, 10.198], [0.391, 7.195, 15.484], [7.926, 1.135, 17.44], [6.587, 4.143, 13.623], [4.552, 2.773, 18.697]]}, "notes_on_the_results": {"known_limit": "The melt's height was fixed by an assumed volume for each oxide, mostly near its crystal's, so the added thickness largely repeats that input, and says little about which volumes suit a glass. Also, the blank's own HfO₂ opens about two Si–O–Si bridges a cell, and leaves about four more oxygens on one Si, so a gain in bridges against the blank needn't mean that a layer makes any. "}, "run_times": ["melt and quench of 2 cells with the learned potential PET-MAD, 64 runs (160 atoms): 1,959 to 4,689 s each on 4 vCPUs (AMD EPYC, Intel Xeon).", "r²SCAN relaxation, 128 runs (160 atoms): 95 to 532 s each on 16 vCPUs (AMD EPYC, Intel Xeon).", "HSE06 single point, 4 runs (160 atoms): 400 to 609 s each on 16 vCPUs (AMD EPYC, Intel Xeon)."]}